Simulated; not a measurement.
{"formula": "Er3Fe5O12", "space_group": "Ia-3d", "property": "relaxed structure and formation energy", "method": {"name": "r²SCAN+U (U = 2.5 eV on Fe)", "program": "our DFT code", "known_error": "On oxides and halides with a U in our tests, it missed measured formation enthalpies by 0.03 eV per atom and volumes by 1% on average. Its competing phases and elements may have used any of our builds. Put on one zero, their energies agreed within 0.13 meV per atom in nine of ten, but about one magnetic run in fifty ended in another state."}, "notes": ["A learned potential took the relaxation's first steps, and DFT finished it. No distortion of lower symmetry was looked for, except any that an order of spins or orbitals brings, so the crystal may be unstable against one.", "The hull is built from a list of measured and predicted phases of these elements, in the same method. Most of those were relaxed by a learned potential and then loosely by DFT, which in a few left the potential's cell as it was.", "The energies of the metals with a U, and of O₂, F₂ and Cl₂, each have a shift that is fitted to measured formation enthalpies.", "A label such as Fe1 counts that element's sites, in the structure's order.", "The formation energy is relative to hcp Er (taken without spin, though weak 5d moments would lower that metal by about 20 meV per atom in r²SCAN with 4f frozen), Fe's fitted energy and O₂'s fitted energy.", "Our list of phases has no other structure of this formula, so none was compared.", "Er is calculated as trivalent, with its 4f electrons held in the core, so their moment and levels are left out. Its PAW file is pslibrary's, regenerated with an added f projector that was set by agreement with VASP.", "Holding 4f in the core leaves false steps in formation energy from one lanthanide to the next. In our tests against measurement, and relative to La₂O₃, the sesquioxides in plain r²SCAN are bound too weakly by 0.4 eV for each Pr, 0.25 for Nd and 0.1 for Sm, and too strongly by up to 0.1 for Tb to Er and 0.2 for Tm. Gd's and Lu's, with 4f in the valence, are 0.15 and 0.2 too weak on that scale. The steps are smaller in alloys. The energy above the hull mostly cancels these steps. A frozen 4f shell overstates the lanthanides' contraction. In our r²SCAN tests against measured cells, insulators' volumes were typically 2% too large with Pr or Nd and 1 to 2% too small with Dy to Tm, against 0.5% too large with Y, La or Lu.", "In our tests on oxides, the gap in r²SCAN with a U missed measured ones by 0.5 eV on average, and was about as often too wide as too narrow.", "r²SCAN+U can choose the wrong magnetic order, or give one to a crystal that really has none."], "values": {"formation_energy_eV_per_atom": -2.609, "energy_above_hull_meV_per_atom": 4, "band_gap_eV": 2.22, "gap_is_direct": false, "least_direct_gap_eV": 2.31, "density_g_per_cm3": 6.92, "volume_Å3_per_atom": 11.67, "magnetic_order_without_4f_moments": "ferrimagnetic", "kind_of_order_is_decided_in_this_method": true, "net_moment_without_4f_moments_μB_per_formula_unit": 5.0, "dimensions_of_bonding": 3, "is_polar": false, "nearest_neighbours_Å": {"Fe–O": 1.87, "Er–O": 2.34}, "neighbours": {"Er": "8 O (4 at 2.34 and 4 at 2.40 Å)", "Fe1": "6 O at 2.02 Å [FeO₆ octahedron, angles 83 to 97°]", "Fe2": "4 O at 1.87 Å [FeO₄ tetrahedron, angles 98 to 115°]", "O": "2 Fe at 1.87 and 2.02 Å (125° apart) and 2 Er at 2.34 and 2.40 Å"}, "shortest_distances_of_other_pairs_Å": {"Er–Fe": 3.08, "Fe–Fe": 3.44, "Er–Er": 3.77}, "lowest_mixture_of_other_formulas": [{"formula": "ErFeO3", "space_group": "Pnma", "share_of_atoms": 0.75, "formation_energy_eV_per_atom": -2.917, "structure_is_from": "the Materials Project"}, {"formula": "Fe2O3", "space_group": "R-3c", "share_of_atoms": 0.25, "formation_energy_eV_per_atom": -1.703, "structure_is_from": "the Materials Project"}], "energy_above_that_mixture_meV_per_atom": 4}, "measured": ["Measured: density 6.87 g/cm³ (garnet, X-ray density).", "Measured: density 6.86 g/cm³ (garnet, X-ray density).", "Measured: density 6.859 g/cm³ (garnet, theoretical density from lattice constant)."], "structure": {"cell": {"a": 12.313}, "sites": [["Er", "24c", 0.125, 0, 0.25], ["Fe", "16a", 0, 0, 0], ["Fe", "24d", 0.375, 0, 0.25], ["O", "96h", 0.0261, 0.0582, 0.6511]], "relaxed_in": "r²SCAN+U (U = 2.5 eV on Fe)", "before_relaxation": {"source": "a calculated one from the Materials Project", "space_group": "Ia-3d", "cell": {"a": 12.478}, "sites": [["Er", "24c", 0.125, 0, 0.25], ["Fe", "16a", 0, 0, 0], ["Fe", "24d", 0.375, 0, 0.25], ["O", "96h", 0.0252, 0.0584, 0.6515]]}}, "notes_on_the_results": {"notes": ["Through its 8 O, Er shares edges with 4 Er and 6 Fe, and corners with 4 Fe. Through its 6 O, Fe1 shares edges with 6 Er, and corners with 6 Fe (Fe–O–Fe 125°). Through its 4 O, Fe2 shares edges with 2 Er, and corners with 4 Er and 4 Fe (Fe–O–Fe 125°).", "The relaxed crystal is itself among the listed phases, one from the Materials Project, and the Materials Project or the COD lists a sample in its space group.", "Occupations of the d shells' natural orbitals, out of 1 for each spin, with U = 2.5 eV on Fe: Fe1, majority 1.00 × 3, 0.99 × 2 and minority 0.27 × 2, 0.09, 0.08 × 2; Fe2, majority 1.00, 0.99 × 4 and minority 0.23 × 2, 0.19, 0.14, 0.12.", "The band gap runs from the top of the valence bands at Γ in the majority spin to the bottom of the conduction bands at Γ in the other. The least direct gap within one spin lies at Γ."]}, "run_times": {"relaxation_and_ground_state": ["The learned potential PET-OMat, first guess at the structure, which DFT may not use (80 atoms): 11 s on 4 vCPUs (AMD EPYC).", "Our DFT code, r²SCAN+U single point, 82 runs: from 9 s (80 atoms, 3×3×3 k-mesh, light settings) to 3.1 min (160 atoms, 8 k-points, spin-polarised, light settings) on 16 vCPUs, summing to 86 min.", "Our DFT code, r²SCAN+U relaxation, 2 runs (80 atoms, 3×3×3 k-mesh, spin-polarised, 5 steps): 36 to 45 s each on 16 vCPUs (Intel Xeon).", "Our DFT code, r²SCAN+U single point (80 atoms, 3×3×3 k-mesh, spin-polarised): 10 min on 16 vCPUs (Intel Xeon).", "Our DFT code, r²SCAN+U single point with band energies, 3 runs (80 atoms, 4×4×4 k-mesh, spin-polarised): from 38 s (bands at 2 k-points) to 66 s (bands at 8 k-points) on 16 vCPUs (Intel Xeon), summing to 2.5 min.", "Together these used 27 vCPU-hours."]}}